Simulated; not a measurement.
{"formula": "Ba2InTaO6", "space_group": "Fm-3m", "property": "point defect", "of": {"defect": "Ta on In's site"}, "method": {"name": "HSE06 supercell at one k-point, with the atoms held where r²SCAN left them after a search in PBEsol, and corrected for its size", "program": "VASP 6.6.1, with our DFT code for the band gap and the permittivities, and pydefect 0.10.1 for the correction"}, "notes": ["Each charge's spin was chosen at a k-point that splits degenerate levels, and in PBEsol unless another came close there, so a higher one may be the true one. Only the nearest neighbours are listed, so longer bonds may be left out.", "The remaining notes are on the crystal's structure and ground state.", "In a wide-gap oxide of Ti, V, Nb, Ta, Mo or W, the gap in r²SCAN is typically 0 to 15% below the measured edge of absorption, by our tests."], "values": {"host_band_gap_eV": 5.88, "stable_charges": [2, 1, 0, -1, -2, -3, -4], "transition_levels": [{"charges": "+2/+1", "above_valence_band_eV": 4.65, "below_conduction_band_eV": 1.23}, {"charges": "+1/0", "above_valence_band_eV": 4.82, "below_conduction_band_eV": 1.06}, {"charges": "0/-1", "above_valence_band_eV": 4.91, "below_conduction_band_eV": 0.97}, {"charges": "-1/-2", "above_valence_band_eV": 5.53, "below_conduction_band_eV": 0.35}, {"charges": "-2/-3", "above_valence_band_eV": 5.58, "below_conduction_band_eV": 0.3}, {"charges": "-3/-4", "above_valence_band_eV": 5.65, "below_conduction_band_eV": 0.23}]}, "structure": {"cell": {"a": 8.305}, "sites": [["Ba", "8c", 0.25, 0.25, 0.25], ["In", "4a", 0, 0, 0], ["Ta", "4b", 0.5, 0.5, 0.5], ["O", "24e", 0.2604, 0, 0]], "relaxed_in": "r²SCAN", "starting_structure": "a calculated one from the Materials Project"}, "ground_state": {"method": "r²SCAN", "program": "our DFT code", "energy_above_hull_meV_per_atom": 0, "magnetic_order": "none"}, "notes_on_the_results": {"notes": ["Charges from +2 to −4 were calculated, in a supercell of 60 atoms whose images lie 10.2 Å apart. There, at one mean-value k-point, away from Γ, VASP relaxed 24 defect structures with PBEsol, and then, with r²SCAN, the best at each charge that the defect held. A relaxation stops, often at its first step in the second functional, once it is predicted to gain under 4 meV more in the first or 8 meV in the second, and that gain is counted. One that runs out of steps may have up to 50 meV left. The size correction (after Kumagai and Oba) uses a static permittivity of 26.", "VASP then ran HSE06 on seven of the defect's structures and on the perfect cell, with the atoms held. Those are the states that were stable in r²SCAN or might become so, with any other spin that lay lowest in PBEsol but that neither of the two could hold, and the hybrid hasn't tested any other charge. The valence-band top is the perfect cell's highest level, moved by r²SCAN's step from its k-point to the true top, and the gap of 5.9 eV is HSE06's by our DFT code. These values leave out spin–orbit coupling, which narrows the ground state's gap by 0.05 eV.", "As the Fermi level rises through the gap, the defect's charge goes from +2 to +1, then 0, then −1, then −2, then −3, then −4. (+2/+1) lies 4.65 eV above the valence-band top and 1.23 eV below the conduction-band bottom. (+1/0) lies 4.82 eV above the valence-band top and 1.06 eV below the conduction-band bottom. (0/−1) lies 4.91 eV above the valence-band top and 0.97 eV below the conduction-band bottom. (−1/−2) lies 5.53 eV above the valence-band top and 0.35 eV below the conduction-band bottom. (−2/−3) lies 5.58 eV above the valence-band top and 0.30 eV below the conduction-band bottom. (−3/−4) lies 5.65 eV above the valence-band top and 0.23 eV below the conduction-band bottom.", "Counting from the valence-band top, the study from r²SCAN's energies, in the same gap, has (+2/+1) at 4.69 eV; (+1/0) at 4.73 eV; (0/−1) at 4.78 eV; (−1/−2) at 5.36 eV; (−2/−3) at 5.41 eV; (−3/−4) at 5.49 eV. Not all of that study's levels are settled.", "At a charge of +2, it has 6 O at 2.02 Å, where In had 6 O at 2.16 Å. At a charge of +1, with one unpaired electron and 68% of the atoms' spin on one Ta, it has 6 O at 2.02 to 2.08 Å, where In had 6 O at 2.16 Å. At a charge of 0, with two unpaired electrons and 57% of the atoms' spin on one Ta, it has 6 O at 2.07 to 2.11 Å, where In had 6 O at 2.16 Å. At a charge of −1, with three unpaired electrons and 50% of the atoms' spin on one Ta, it has 6 O at 2.11 Å, where In had 6 O at 2.16 Å. At a charge of −2, with two unpaired electrons and 55% of the atoms' spin on one Ta, it has 6 O at 2.10 Å, where In had 6 O at 2.16 Å.", "Where Ta has a partly filled d or f shell, its levels are less sure, since its structures and spins come from semilocal functionals, and a hybrid too can misplace such a shell. That near the conduction-band bottom, and at so high a charge, (−2/−3) and (−3/−4) may not lie in the gap at all, given the error of the correction for the cell's size.", "The charges +1, 0, −2 and −3 are stable by 0.08 eV at most, which is within this method's error, so they may not all be stable. In the study in r²SCAN, the last electron at a charge of −2, −3 and −4 is bound hardly more deeply, if at all, than one that traps itself in the perfect crystal, which gains 0.62 eV with its self-interaction avoided. So it may belong or pass to the host, and those charges may not be stable. In such a compound of Ta, HSE06's gap may be too wide as well as too narrow, and the levels' depths err with it."], "on_the_method": {"known_error": "This sort of defect wasn't checked systematically, but donors' levels deeper than 0.1 eV were 0.3 eV from measured ones on average, and anion vacancies' 0.5 eV."}}, "run_times": {"this_property": ["Our DFT code, HSE06 single point with band energies (10 atoms, 4×4×4 k-mesh, bands at 1 k-point): 33 s on 16 vCPUs (Intel Xeon).", "Our DFT code, r²SCAN single point with band energies (10 atoms, 5×5×5 k-mesh, bands at 4 k-points): 6 s on 4 vCPUs (Intel Xeon).", "Our DFT code, r²SCAN DFPT Γ-point phonons, permittivity and Born charges with their ground state (10 atoms, 4×4×4 k-mesh, further k-points of its own for the field's response): 30 s on 4 vCPUs (AMD EPYC).", "pydefect, finite-size charge corrections, 31 runs: 2 to 4 s each on 4 vCPUs, summing to 65 s.", "Its runs, timed or not, include those on the perfect crystal, and the semilocal search for the defect's structures."]}}